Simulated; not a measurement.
{"formula": "LuH2", "space_group": "Fm-3m", "property": "relaxed structure and ground state", "method": {"name": "LDA", "program": "dft", "in_general": "The crystal is relaxed with density functional theory in a plane-wave PAW code, using LDA, the local density approximation, with spin. DFT starts from a learned potential's guess (PET-MAD or PET-OMat) where that lies near the starting structure, and from the starting structure too where the guess goes far. A few collinear magnetic orders are tried wherever a moment survives, and the relaxation keeps the starting symmetry unless such an order lowers it. All this is at 0 K, for perfectly ordered crystals, without zero-point energy, spin–orbit coupling, a Hubbard U or long-range dispersion forces.", "caveats": ["Its PAW files were made for PBE, and in tests two programs' LDA formation energies typically differed by 0.01 eV per atom, and by 0.02 in oxides."]}, "values": {"volume_Å3_per_atom": 9.86, "density_g_per_cm3": 9.94, "formation_energy_eV_per_atom": -0.853, "band_gap_eV": 0.0, "magnetic_order": "none"}, "structure": {"cell": {"a": 4.909}, "sites": [["Lu", "4a", 0, 0, 0], ["H", "8c", 0.25, 0.25, 0.25]], "relaxed_in": "LDA", "starting_structure": "a measured one from the Crystallography Open Database", "before_relaxation": {"space_group": "Fm-3m", "cell": {"a": 5.033}, "sites": [["Lu", "4a", 0, 0, 0], ["H", "8c", 0.25, 0.25, 0.25]]}}, "measured": ["Measured at an unlisted temperature: a = 5.033 Å (Wyckoff, Crystal Structures, volume 1, 1963; COD 9009021). The relaxed volume is 7.2% smaller."], "notes_on_the_results": {"notes": ["Relaxed LuH₂: space group Fm-3m, 3 atoms in the primitive cell, 9.86 Å³ per atom, 9.94 g/cm³", "Neighbours: Lu has 8 H at 2.13 Å and 12 Lu at 3.47 Å [LuH₈ cube]. H has 4 Lu at 2.13 Å.", "Formation energy: −0.853 eV per atom, from hcp Lu (space group P6_3/mmc) and H₂ molecules.", "Magnetism: no moments. No lower state came from starting with parallel spins.", "Band gap (LDA): none, so it is a metal. The density of states at the Fermi level, averaged over about 0.1 eV, is 0.19 per eV per atom."]}, "run_times": {"this_calculation": ["LDA single point, 4 runs (3 atoms): from 3 s (10×10×10 k-mesh, spin-polarised, light settings) to 5 s (7×7×7 k-mesh, spin-polarised) on 4 vCPUs (Intel Xeon), summing to 14 s.", "LDA relaxation, 2 runs (3 atoms): 5 s (11×11×11 k-mesh, 5 steps) and 6 s (19×19×19 k-mesh, 4 steps) on 4 vCPUs (Intel Xeon).", "LDA single point with band energies (3 atoms, 11×11×11 k-mesh, bands at 232 k-points): 4 s on 4 vCPUs (Intel Xeon).", "Together these used 1.9 vCPU-minutes."]}}